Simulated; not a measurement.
{"formula": "Li2PbHgF8", "space_group": "C2/m", "property": "electric field gradients and quadrupole couplings", "method": {"name": "r²SCAN", "program": "dft", "known_error": "These runs use's own PAW data, which differ from the ground state's."}, "notes": ["The gradients are for atoms at rest. Vzz is the tensor's principal value of largest size. A coupling is the size of eQVzz/h, for the isotope's tabulated quadrupole moment Q (Stone, IAEA, INDC(NDS)-0833, 2021). A site's number counts its element's sites in the structure's order.", "Spin–orbit coupling is left out, which can move the gradients at and beside Pb and Hg. In our tests it moved some heavy elements' by next to nothing, and Bi's in Bi₂Se₃ by over half.", "We haven't compared a gradient at Pb and Hg with measurement, so the known error doesn't cover it.", "The remaining notes are on the crystal's structure and ground state.", "The gap of a halide in r²SCAN is typically 25 to 35% too narrow, by our tests."], "structure": {"cell": {"a": 6.743, "b": 6.526, "c": 7.213, "beta": 93}, "sites": [["Li", "4i", 0.4834, 0, 0.2803], ["Pb", "2a", 0, 0, 0], ["Hg", "2c", 0, 0, 0.5], ["F", "4i", 0.3012, 0, 0.0147], ["F", "4i", 0.3105, 0, 0.4979], ["F", "8j", 0.0059, 0.2137, 0.2192]], "relaxed_in": "r²SCAN", "starting_structure": "a calculated one from the Alexandria database"}, "values": {"sites": {"Li": {"Vzz_1e21_V_per_m2": 0.082, "asymmetry": 0.36, "isotope": "7Li", "quadrupole_coupling_size_MHz": 0.079, "highest_NQR_line_MHz": 0.04}, "Pb": {"Vzz_1e21_V_per_m2": -21.1, "asymmetry": 0.8}, "Hg": {"Vzz_1e21_V_per_m2": -33.5, "asymmetry": 0.71, "Vzz_axis": "along a (towards a neighbouring F)", "isotope": "201Hg", "quadrupole_coupling_size_MHz": 314, "highest_NQR_line_MHz": 170}, "F1": {"Vzz_1e21_V_per_m2": 16.0, "asymmetry": 0.14}, "F2": {"Vzz_1e21_V_per_m2": 12.6, "asymmetry": 0.23}, "F3": {"Vzz_1e21_V_per_m2": 11.7, "asymmetry": 0.42}}}, "ground_state": {"method": "r²SCAN", "program": "dft", "energy_above_hull_meV_per_atom": 58, "magnetic_order": "none"}, "run_times": {"this_property": ["r²SCAN single point with electric field gradients (12 atoms, 256 k-points): 33 s on 4 vCPUs (Intel Xeon)."]}}